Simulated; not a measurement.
{"formula": "Li2ZnCl4", "space_group": "Pnma", "property": "orbital make-up of the electronic states", "method": {"name": "r²SCAN, with Löwdin's projections of the states", "program": "our DFT code", "known_error": "In our tests on 61 crystals, our DFT code and VASP agreed within 0.05 eV on a centre and 1 point on a share nine times in ten, but another choice of orbitals often changes a share by 10 to 60% of itself, and typically moves a centre by 0.1 eV, or by 0.3 for an early metal's d and 0.7 for a metal's p."}, "notes": ["Our DFT code projects the states on free atoms' orbitals, made orthogonal by Löwdin's method, and our own script averages over energy, so counts and shares are approximate.", "A shell's centre is the mean energy of the middle 80% of its filled states, over all its element's atoms, and its marks are the means around their 10% and 90% points. Its count includes its share of the bonds, so a formally empty shell has one too.", "In our tests against measurement (in arXiv:1505.05245 and arXiv:2007.11150), r²SCAN put the d states of Zn and Cd 1.6 to 3.2 eV too high.", "Energies are from the valence-band top, and states are counted down to −17 eV. A shell may have gaps between its marks, so its centre is a mean and needn't be a level. Weight in a distant band can pull a mark far out, and the centre too.", "The shares of the highest filled and the lowest empty state are means over any states that are degenerate with them. Those within 0.3 eV can differ, since a flatter band nearby can outweigh that state.", "The remaining notes are on the crystal's structure and ground state.", "The gap of a halide in r²SCAN is typically 25 to 35% too narrow, by our tests."], "caution": "Some of these results are doubtful; see the notes after them.", "values": {"filled_shells": {"Zn 3d": {"electrons_per_atom": 10.0, "centre_eV": -4.82, "lower_mark_eV": -5.0, "upper_mark_eV": -3.4}, "Cl 3p": {"electrons_per_atom": 5.7, "centre_eV": -1.34, "lower_mark_eV": -3.3, "upper_mark_eV": -0.3}}, "shares_within_0.3_eV_of_the_valence_band_top_percent": {"Cl 3p": 95, "Zn 3d": 4, "the rest": 1}, "shares_within_0.3_eV_of_the_conduction_band_bottom_percent": {"Cl 3p": 16, "the rest": 84}, "shares_of_the_highest_filled_state_percent": {"Cl 3p": 95, "Zn 3d": 4, "the rest": 1}, "shares_of_the_lowest_empty_state_percent": {"Cl 3p": 13, "the rest": 87}}, "structure": {"cell": {"a": 12.722, "b": 7.383, "c": 6.082}, "sites": [["Li", "4a", 0, 0, 0], ["Li", "4c", 0.2311, 0.25, 0.4943], ["Zn", "4c", 0.4113, 0.25, 0.9166], ["Cl", "4c", 0.074, 0.25, 0.7462], ["Cl", "4c", 0.411, 0.25, 0.2837], ["Cl", "8d", 0.1657, 0.5071, 0.2509]], "relaxed_in": "r²SCAN", "starting_structure": "a measured one from the Crystallography Open Database"}, "ground_state": {"method": "r²SCAN", "program": "our DFT code", "energy_above_hull_meV_per_atom": 0, "magnetic_order": "none"}, "notes_on_the_results": {"notes": ["The rest of the states lies in shells that aren't named, such as most elements' outer s, or in no orbital, as between the atoms. At the conduction-band bottom it is so large that the named shells are a poor description. Most metals' empty p shells aren't projected on, so their neighbours' counts and shares take in part of that weight."]}, "run_times": {"this_property": ["Our DFT code, r²SCAN single point with density of states (28 atoms, 48 k-points, 360-point k-mesh for the density of states): 39 s on 16 vCPUs (AMD EPYC)."]}}